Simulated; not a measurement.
{"material": "amorphous Si₃₄Se₃₇Te₂₉", "nominal_atomic_percent": {"Se": 37.0, "Si": 34.0, "Te": 29.0}, "how_its_cells_were_made": "A learned potential (a NEP) cooled 6 melts of about 100 atoms (starting temperature 1200 K) at 0.7 K/ps, under 0.3 GPa, and another, PET-MAD, annealed them. VASP, in r²SCAN+rVV10 without spin, then relaxed each glass's atoms and volume at 0 K. The melts were cooled under a load, which was chosen to bring six trial glasses near their measured densities. So fast a quench leaves more disorder than a real glass has, and the composition may really crystallise or unmix.", "cell": "Number 4 of 6. One cell's values scatter about the glass's.", "atoms_in_the_cell": {"Se": 37, "Si": 34, "Te": 29}, "structure": {"method": "A learned potential's quench, last relaxed in r²SCAN+rVV10 by our DFT code.", "cubic_cell_side_angstrom": 15.042, "positions_angstrom": {"Se": [[0.24, 3.45, 10.0], [7.99, 2.29, 6.2], [4.99, 0.07, 12.04], [10.71, 3.73, 1.0], [13.54, 13.03, 13.74], [4.35, 7.81, 12.38], [8.41, 1.74, 12.78], [6.69, 2.23, 9.44], [0.72, 10.33, 7.05], [7.1, 14.49, 15.04], [4.81, 0.35, 7.03], [1.84, 2.38, 5.51], [6.88, 8.49, 14.72], [2.78, 14.16, 4.32], [5.84, 11.71, 5.96], [14.61, 13.71, 6.92], [14.13, 4.37, 4.01], [2.78, 10.44, 4.0], [3.8, 3.38, 10.87], [10.85, 0.12, 0.32], [4.52, 11.37, 13.62], [5.36, 12.37, 2.17], [13.43, 2.01, 7.07], [10.12, 5.63, 6.27], [11.05, 14.58, 5.71], [1.73, 2.54, 1.95], [3.11, 9.0, 0.72], [7.82, 8.98, 11.1], [14.05, 5.87, 0.6], [9.81, 13.14, 12.73], [0.63, 6.37, 6.89], [8.75, 14.39, 8.56], [7.64, 5.18, 3.38], [12.66, 8.44, 7.21], [1.58, 4.72, 13.41], [7.34, 5.62, 12.01], [7.25, 6.07, 8.55]], "Si": [[6.8, 6.69, 4.87], [4.88, 14.96, 4.78], [14.66, 1.98, 11.62], [13.58, 10.74, 13.56], [13.26, 0.14, 5.79], [9.84, 5.29, 4.04], [11.76, 7.52, 12.2], [8.58, 1.62, 8.35], [11.36, 13.14, 14.41], [14.75, 8.41, 6.27], [6.36, 1.04, 13.59], [3.6, 1.83, 12.51], [11.77, 5.78, 0.89], [9.05, 14.93, 13.95], [6.61, 7.7, 12.56], [0.32, 2.47, 3.78], [10.93, 14.21, 7.96], [4.75, 9.15, 14.18], [6.24, 13.09, 4.15], [4.8, 9.9, 4.98], [14.37, 5.09, 13.49], [0.63, 5.94, 4.64], [11.18, 11.5, 1.04], [3.11, 2.98, 3.71], [8.3, 6.96, 6.71], [1.9, 4.64, 11.08], [14.13, 11.62, 6.08], [12.18, 1.02, 8.79], [3.23, 12.4, 2.92], [4.67, 6.12, 5.7], [5.96, 2.34, 7.26], [12.1, 10.65, 6.78], [8.37, 6.88, 10.38], [2.5, 10.9, 14.61]], "Te": [[10.06, 10.51, 5.29], [8.66, 11.35, 1.46], [8.68, 9.32, 7.4], [6.34, 8.7, 3.4], [13.52, 15.02, 10.61], [10.82, 6.62, 10.04], [14.16, 6.96, 11.83], [5.43, 2.06, 3.52], [10.52, 2.79, 9.44], [13.84, 0.53, 3.35], [1.69, 12.81, 0.97], [11.88, 12.51, 3.26], [14.95, 8.13, 3.74], [8.57, 13.55, 3.25], [12.96, 3.02, 13.16], [14.4, 11.46, 3.58], [2.26, 6.67, 9.85], [11.23, 7.1, 2.96], [4.82, 2.77, 14.54], [1.4, 0.72, 12.92], [4.09, 8.31, 6.84], [3.1, 5.61, 3.63], [10.81, 3.05, 3.47], [12.78, 9.58, 0.63], [11.55, 11.94, 8.91], [4.29, 4.33, 7.42], [10.35, 6.42, 13.97], [0.9, 10.38, 12.72], [11.83, 10.05, 11.86]]}}, "density": {"method": "The volume that VASP's r²SCAN+rVV10 gave after the learned potential's quench.", "known_error": "It was about 4% under the measured density in 32 chalcogenide glasses and films.", "g_per_cm3": 3.7}, "thermal_conductivity": {"method": "Calculated by the harmonic theory of Allen and Feldman, in r²SCAN+rVV10 without spin, by our plane-wave PAW DFT code. That relaxed the cell's atoms again at its volume, to 0.003 eV/Å, and found its force constants by perturbation theory, at 300 eV and Γ. They were interpolated to 4×4×4 wavevectors, with the long-ranged forces of the Born charges. A mode's diffusivity sums its couplings to the others by the heat flux, and we gave that sum's delta function a Gaussian's standard deviation of 0.43 meV, which is four spacings of the lower half of the modes. The modes have Bose–Einstein statistics, and the structure is frozen at every temperature. Anharmonicity, the long free paths of sound waves, any electrons' heat and a film's interfaces are left out.", "known_error": "It usually reads low, and it failed its check on changes. For about 35 chalcogenide glasses and films at room temperature, it gave a median of about 0.75 of the measured value, and 0.6 to 1.15 for eight in ten. Most bulk selenides read about 0.7, as did Ge₂Sb₂Te₅, the best-measured film, while one laboratory's films and two Te-rich glasses mostly read high. It followed the changes among bulk Ge–Ga–Se glasses, but among like tellurides it did worse than assuming none. Other temperatures are unchecked, and many such glasses soften or crystallise below 600 K.", "at_300_k_w_per_m_k": 0.143, "along_x_y_and_z_at_300_k_w_per_m_k": [0.166, 0.144, 0.118], "by_temperature_w_per_m_k": {"100 K": 0.121, "150 K": 0.131, "200 K": 0.137, "250 K": 0.14, "300 K": 0.143, "400 K": 0.145, "500 K": 0.147, "600 K": 0.147}}, "dielectric_response": {"method": "Perturbation theory in r²SCAN+rVV10 by our DFT code, on one shifted k-point, with the ions' part from the harmonic modes at Γ. One soft mode can dominate that part in a cell.", "known_error": "These weren't checked against measurements, and defect levels in a quenched cell's gap can inflate them. In 99 chalcogenide cells the electronic constant was a median 6% above that of a method in VASP, and the static one 9%.", "electronic_dielectric_constant": 6.0, "static_dielectric_constant": 7.88, "mean_born_charges_e": {"Se": -1.24, "Si": 2.03, "Te": -0.8}}, "run_times": ["r²SCAN+rVV10 relaxation, perturbation theory with a field and Allen–Feldman sums in our DFT code (100 atoms): 851 s on 16 vCPUs (AMD EPYC)."]}